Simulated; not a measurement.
{"formula": "La2ZnMnO6", "space_group": "P2_1/c", "property": "phonon spectrum", "method": {"name": "harmonic phonons by finite displacements in r²SCAN+U", "program": "The DFT code for the forces and phonopy 4.13 for the dynamical matrices, with our own scripts for the force constants, their interpolation and the sums", "known_error": "In our tests of r²SCAN on magnetic insulators, mostly with a U, the highest optical frequency at Γ, without any longitudinal shift, was typically 1% from the measured one and at worst 35% (17 crystals), and the entropy, which lacks the spins' part, up to 22% too low (4). Those tests had phonopy's usual interpolation, and not this one, which hasn't been tested against measurement. It's least sure for the softest sound waves, which it can make too stiff or too soft, and so for the displacements, above all in layers, chains or molecules."}, "notes": ["The force constants are from frozen waves at 8 distinct wavevectors, on a superlattice that is at least 11 Å across.", "Its magnetic state has less symmetry than its space group, as has any distortion that comes with it, which can split modes, and where it makes two kinds of one named point, the softer is listed.", "The LO–TO splitting is from Born charges and ε∞ found by perturbation theory with PBEsol+U, on the crystal as relaxed in PBEsol+U, with a U of 3.9 eV on Mn, so the longitudinal modes and the highest frequency are less sure than the rest.", "The sums over the modes are given whether or not the crystal survives to each temperature, and leave out anharmonicity, thermal expansion and the spins' part.", "An instability between the calculated wavevectors could be missed, as could a weak one to a uniform strain.", "The Debye temperature is that of a Debye spectrum with the same mean frequency, and can lie far from the usual one, which rests on the sound waves.", "Wavevectors q are in the reciprocal axes of the conventional cell.", "The remaining notes are on the crystal's structure and ground state.", "In our tests on oxides, the gap in r²SCAN with a U missed measured ones by 0.5 eV on average, and was about as often too wide as too narrow.", "r²SCAN+U can choose the wrong magnetic order, or give one to a crystal that really has none."], "values": {"has_imaginary_modes": false, "highest_frequency_cm-1": 679, "optical_frequencies_at_gamma_cm-1": [74, 82, 98, 115, 122, 125, 132, 136, 139, 153, 156, 158, 162, 164, 165, 174, 178, 179, 215, 219, 222, 228, 229, 244, 251, 276, 288, 295, 298, 299, 323, 345, 352, 379, 386, 401, 409, 410, 419, 421, 427, 433, 437, 466, 478, 486, 491, 502, 536, 543, 548, 551, 567, 574, 607, 652, 676], "frequencies_at_zone_boundary_cm-1": {"q = (0, 0, 1/2)": [59, 59, 67, 67, 113, 113, 114, 114, 123, 123, 130, 130, 146, 146, 164, 164, 173, 173, 185, 185, 189, 189, 225, 225, 235, 235, 263, 263, 272, 272, 300, 300, 316, 316, 349, 349, 382, 382, 405, 405, 416, 416, 437, 437, 459, 459, 464, 464, 491, 491, 528, 528, 540, 540, 563, 563, 635, 635, 671, 671], "q = (1/2, 1/2, 1/2)": [73, 73, 82, 82, 96, 96, 110, 110, 113, 113, 136, 136, 156, 156, 169, 169, 182, 182, 206, 206, 227, 227, 238, 238, 244, 244, 261, 261, 288, 288, 303, 303, 319, 319, 353, 353, 354, 354, 386, 386, 418, 418, 430, 430, 473, 473, 474, 474, 506, 506, 542, 542, 547, 547, 576, 576, 612, 612, 649, 649], "q = (1/2, 1/2, 0)": [77, 77, 84, 84, 93, 93, 105, 105, 118, 118, 132, 132, 172, 172, 176, 176, 197, 197, 210, 210, 215, 215, 218, 218, 245, 245, 252, 252, 276, 276, 313, 313, 325, 325, 349, 349, 360, 360, 398, 398, 413, 414, 425, 425, 468, 468, 474, 474, 503, 503, 527, 527, 552, 552, 568, 568, 637, 637, 647, 647], "q = (0, 1/2, 0)": [78, 78, 84, 84, 101, 101, 114, 114, 122, 122, 126, 126, 161, 161, 187, 187, 193, 193, 197, 197, 204, 204, 214, 214, 236, 236, 255, 255, 280, 281, 309, 309, 326, 326, 344, 344, 389, 390, 405, 405, 414, 414, 424, 425, 457, 457, 467, 467, 487, 488, 513, 513, 548, 548, 553, 553, 650, 650, 665, 666], "q = (1/2, 0, 1/2)": [78, 78, 83, 83, 95, 95, 109, 109, 123, 123, 130, 130, 164, 164, 171, 171, 176, 176, 192, 192, 203, 203, 208, 208, 235, 235, 258, 258, 269, 269, 289, 289, 315, 315, 358, 358, 377, 377, 404, 404, 407, 407, 418, 418, 466, 466, 474, 474, 495, 495, 534, 534, 540, 540, 552, 552, 656, 656, 668, 668], "q = (1/2, 0, 0)": [81, 84, 87, 91, 92, 98, 109, 110, 111, 116, 118, 123, 167, 168, 170, 176, 176, 189, 196, 198, 198, 200, 209, 214, 219, 234, 243, 250, 276, 279, 282, 283, 323, 332, 347, 358, 368, 369, 407, 407, 410, 410, 412, 422, 459, 464, 471, 477, 498, 504, 517, 517, 535, 540, 542, 548, 663, 663, 674, 678], "q = (0, 1/2, 1/2)": [81, 81, 88, 88, 98, 98, 100, 100, 120, 120, 124, 124, 177, 177, 182, 182, 192, 192, 198, 198, 210, 210, 219, 219, 221, 221, 257, 257, 286, 286, 302, 302, 325, 325, 352, 352, 380, 380, 410, 410, 410, 410, 428, 428, 464, 464, 470, 470, 479, 479, 493, 493, 540, 540, 552, 552, 658, 658, 676, 676]}, "dispersion_cm-1": {"(ζ, 0, 0)": {"ζ = 0": [0, 0, 0, 74, 82, 98, 115, 122, 125, 132, 136, 139, 153, 156, 159, 162, 164, 174, 178, 179, 179, 215, 219, 228, 228, 244, 251, 276, 288, 291, 295, 298, 302, 327, 345, 352, 381, 386, 401, 409, 411, 421, 427, 433, 437, 466, 478, 485, 486, 491, 502, 536, 543, 551, 557, 574, 607, 641, 652, 676], "ζ = 1/4*": [54, 56, 81, 86, 94, 97, 109, 116, 122, 130, 132, 135, 156, 159, 167, 172, 175, 175, 179, 190, 196, 197, 219, 221, 226, 229, 252, 272, 274, 275, 289, 299, 313, 327, 347, 351, 374, 383, 403, 409, 410, 415, 418, 424, 461, 472, 483, 484, 492, 493, 499, 533, 538, 540, 551, 552, 646, 651, 662, 678], "ζ = 1/2": [81, 84, 87, 91, 92, 98, 109, 110, 111, 116, 118, 123, 167, 168, 170, 176, 176, 189, 196, 198, 198, 200, 209, 214, 219, 234, 243, 250, 276, 279, 282, 283, 323, 332, 347, 358, 368, 369, 407, 407, 410, 410, 412, 422, 459, 464, 471, 477, 498, 504, 517, 517, 535, 540, 542, 548, 663, 663, 674, 678]}, "(0, ζ, 0)": {"ζ = 0": [0, 0, 0, 74, 82, 98, 115, 124, 125, 132, 136, 139, 156, 158, 162, 162, 165, 171, 174, 178, 184, 219, 222, 228, 229, 244, 250, 276, 283, 295, 296, 299, 309, 323, 345, 352, 379, 386, 409, 410, 419, 421, 427, 430, 433, 447, 473, 478, 486, 491, 502, 536, 548, 551, 567, 574, 607, 637, 652, 676], "ζ = 1/4*": [48, 49, 65, 84, 98, 102, 109, 119, 123, 130, 133, 135, 158, 165, 170, 172, 175, 178, 178, 189, 199, 218, 219, 227, 229, 235, 251, 273, 281, 286, 303, 308, 314, 324, 343, 355, 367, 398, 408, 413, 417, 419, 421, 433, 437, 453, 473, 474, 486, 494, 495, 526, 547, 549, 560, 565, 632, 642, 653, 677], "ζ = 1/2": [78, 78, 84, 84, 101, 101, 114, 114, 122, 122, 126, 126, 161, 161, 187, 187, 193, 193, 197, 197, 204, 204, 214, 214, 236, 236, 255, 255, 280, 281, 309, 309, 326, 326, 344, 344, 389, 390, 405, 405, 414, 414, 424, 425, 457, 457, 467, 467, 487, 488, 513, 513, 548, 548, 553, 553, 650, 650, 665, 666]}, "(0, 0, ζ)": {"ζ = 0": [0, 0, 0, 74, 82, 98, 115, 122, 125, 132, 136, 139, 153, 156, 160, 164, 165, 174, 177, 178, 179, 215, 221, 228, 229, 244, 251, 276, 286, 288, 295, 298, 312, 325, 345, 352, 381, 386, 401, 409, 419, 421, 427, 433, 437, 465, 466, 478, 486, 491, 502, 536, 543, 551, 566, 574, 607, 636, 652, 676], "ζ = 1/4*": [35, 37, 61, 74, 85, 97, 117, 122, 126, 128, 133, 135, 154, 156, 161, 163, 165, 173, 175, 184, 185, 211, 219, 227, 230, 242, 251, 273, 278, 280, 298, 304, 306, 323, 349, 350, 378, 387, 399, 411, 413, 419, 435, 438, 441, 460, 464, 476, 490, 498, 503, 537, 542, 546, 565, 566, 621, 638, 659, 676], "ζ = 1/2": [59, 59, 67, 67, 113, 113, 114, 114, 123, 123, 130, 130, 146, 146, 164, 164, 173, 173, 185, 185, 189, 189, 225, 225, 235, 235, 263, 263, 272, 272, 300, 300, 316, 316, 349, 349, 382, 382, 405, 405, 416, 416, 437, 437, 459, 459, 464, 464, 491, 491, 528, 528, 540, 540, 563, 563, 635, 635, 671, 671]}}, "density_of_states": {"bin_width_cm-1": 40, "percent_of_modes": [0, 4, 11, 6, 12, 10, 5, 7, 5, 4, 9, 6, 5, 7, 1, 1, 6]}, "mean_frequency_cm-1": 316, "mean_frequency_by_element_cm-1": {"La": 129, "Zn": 191, "Mn": 346, "O": 394}, "debye_temperature_of_the_mean_frequency_K": 605, "widest_gap_cm-1": 31, "branch_groups": [{"branches": 34, "range_cm-1": [0, 334], "kinetic_energy_percent": {"O": 40, "La": 35, "Zn": 17}}, {"branches": 22, "range_cm-1": [342, 576], "kinetic_energy_percent": {"O": 85, "Mn": 13}}, {"branches": 4, "range_cm-1": [607, 679], "kinetic_energy_percent": {"O": 93}}], "zero_point_energy_meV_per_atom": 58.7, "vibrational_free_energy_meV_per_atom": {"50 K": 58, "100 K": 57, "200 K": 46, "298 K": 28, "600 K": -66, "1000 K": -247}, "vibrational_entropy_J_per_K_mol_atoms": {"50 K": 1.5, "100 K": 5.5, "200 K": 14.3, "298 K": 21.6, "600 K": 37.1, "1000 K": 49.3}, "isochoric_heat_capacity_J_per_K_mol_atoms": {"50 K": 3.4, "100 K": 8.9, "200 K": 16.4, "298 K": 20.1, "600 K": 23.5, "1000 K": 24.4}, "isochoric_specific_heat_at_298_K_J_per_g_K": 0.406, "mean_on_site_force_constant_N_per_m": {"La": 175, "Zn": 156, "Mn": 453, "O": 168}, "rms_displacement_along_one_axis_at_298_K_Å": {"La": 0.072, "Zn": 0.069, "Mn": 0.055, "O": 0.084}, "rms_displacement_along_one_axis_at_0_K_Å": {"La": 0.034, "Zn": 0.039, "Mn": 0.034, "O": 0.058}, "rms_displacement_by_axis_at_298_K_Å": {"La": {"a": 0.071, "b": 0.075, "c": 0.071}, "Zn": {"a": 0.069, "b": 0.07, "c": 0.07}, "Mn": {"a": 0.055, "b": 0.056, "c": 0.055}, "O": {"a": 0.082, "b": 0.088, "c": 0.083}}}, "structure": {"cell": {"a": 5.529, "b": 5.511, "c": 9.534, "beta": 125.23}, "sites": [["La", "4e", 0.2557, 0.0271, 0.7499], ["Zn", "2a", 0, 0, 0], ["Mn", "2d", 0.5, 0, 0.5], ["O", "4e", 0.1892, 0.0113, 0.2607], ["O", "4e", 0.2712, 0.7121, 0.038], ["O", "4e", 0.3288, 0.2305, 0.0388]], "relaxed_in": "r²SCAN+U (U = 1.7 eV on Mn)", "starting_structure": "a guess, made by putting other elements into another crystal's structure, and relaxing or resizing it with learned potentials"}, "ground_state": {"method": "r²SCAN+U", "program": "dft", "energy_above_hull_meV_per_atom": 0, "magnetic_order": "antiferromagnetic"}, "notes_on_the_results": {"notes": ["For the interpolation, each force constant, apart from the dipoles' part, which is summed by Ewald's method, is shared among its pair's periodic images, with weights that fall as the seventh power of their distance, and the shares are then adjusted to meet Born and Huang's conditions of rotational invariance and zero stress. That leaves the modes at the superlattice's own wavevectors as they were calculated.", "The optical frequencies at Γ are without the shift of the longitudinal modes, which takes none above the highest.", "The zone's boundary is listed only where a wave doubles the cell. The softest mode there has 73% of its kinetic energy on La and 16% on O, and moves the atoms mostly along b.", "The forces are those of its calculated antiferromagnetic order at 0 K.", "The dispersion's lines are in the reciprocal axes of the conventional cell, and run from Γ up to the wave that doubles the primitive cell. A point with * is interpolated, which is least sure for the lowest branches, and can make a real mode imaginary, or an imaginary one real. At ζ = 0 the longitudinal modes have their shift for that direction."]}, "run_times": {"this_property": ["r²SCAN+U single point, 273 runs (spin-polarised): from 25 s (40 atoms, 64 k-points) to 3.7 min (80 atoms, 32 k-points) on 16 vCPUs, summing to 5.7 h.", "PBEsol+U single point (40 atoms, 16 k-points, spin-polarised): 36 s on 4 vCPUs (AMD EPYC).", "PBEsol+U single point (40 atoms, 80 k-points, spin-polarised): 40 s on 16 vCPUs (AMD EPYC).", "PBEsol+U relaxation (40 atoms, 16 k-points, spin-polarised, 5 steps): 20 s on 16 vCPUs (AMD EPYC).", "PBEsol+U single point with band energies, 3 runs (40 atoms, 80 k-points, spin-polarised): from 75 s (bands at 34 k-points) to 96 s (bands at 20 k-points) on 16 vCPUs (AMD EPYC), summing to 4.4 min.", "PBEsol+U DFPT permittivity and Born charges with their ground state (40 atoms, 36 k-points, further k-points of its own for the field's response, spin-polarised): 2.5 min on 16 vCPUs (AMD EPYC).", "phonopy, phonon spectrum and thermal properties from given force constants (20 atoms): 6 s on 4 vCPUs (AMD EPYC).", "phonopy, phonon spectrum and thermal properties from given force constants (20 atoms): 45 s on 1 vCPU (Intel Xeon).", "phonopy, phonon density of states from given force constants (20 atoms): 15 s on 1 vCPU (Intel Xeon).", "phonopy, phonon dispersion from given force constants (20 atoms): 1 s on 1 vCPU (Intel Xeon).", "Together these used 93 vCPU-hours."]}}